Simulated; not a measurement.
{"formula": "HfFe2P2", "space_group": "P-3m1", "property": "orbital make-up of the electronic states", "method": {"name": "r²SCAN, with Löwdin's projections of the states", "program": "our DFT code", "known_error": "In our tests on 61 crystals, our DFT code and VASP agreed within 0.05 eV on a centre and 1 point on a share nine times in ten, but another choice of orbitals often changes a share by 10 to 60% of itself, and typically moves a centre by 0.1 eV, or by 0.3 for an early metal's d and 0.7 for a metal's p."}, "notes": ["Our DFT code projects the states on free atoms' orbitals, made orthogonal by Löwdin's method, and our own script averages over energy, so counts and shares are approximate.", "A shell's centre is the mean energy of the middle 80% of its filled states, over all its element's atoms, and its marks are the means around their 10% and 90% points. Its count includes its share of the bonds, so a formally empty shell has one too.", "Energies are from the Fermi level, and states are counted down to −12 eV, or −17 for Hf 5d and P 3p. A shell may have gaps between its marks, so its centre is a mean and needn't be a level. Weight in a distant band can pull a mark far out, and the centre too.", "Densities of states are of both spins, and are converged to about 5%, except beside narrow peaks and in dips. Those at the Fermi level are averaged over about 0.1 eV, so beside a steep edge they take in its tail.", "The rest of the states lies in shells that aren't named, such as most elements' outer s, or in no orbital, as between the atoms. Most metals' empty p shells aren't projected on, so their neighbours' counts and shares take in part of that weight.", "These states are calculated without spin–orbit coupling, which would split Hf 5d.", "The remaining notes are on the crystal's structure and ground state.", "r²SCAN puts the magnetic metals Cr, Fe and Co too low in energy beside many of their compounds, so one that has been made can seem unstable, most of all where that element is among its competing phases.", "r²SCAN can give a metal moments that are too large, or that the real one lacks, and can choose the wrong order."], "caution": "The crystal's structure or ground state is in some doubt; see the notes after the results.", "values": {"filled_shells": {"Hf 5d": {"electrons_per_atom": 3.2, "centre_eV": -3.54, "lower_mark_eV": null, "upper_mark_eV": -0.8}, "Fe 3d": {"electrons_per_atom": 6.9, "centre_eV": -2.55, "lower_mark_eV": -5.1, "upper_mark_eV": -0.6}, "P 3p": {"electrons_per_atom": 3.8, "centre_eV": -4.92, "lower_mark_eV": -6.7, "upper_mark_eV": -2.4}}, "states_at_the_fermi_level_per_eV_per_atom": 0.56, "mean_states_per_eV_per_atom_in_ranges_from_the_fermi_level": {"−1.5 to 0 eV": 0.71, "−0.3 to 0 eV": 0.53, "0 to 0.3 eV": 0.62, "0 to 1.5 eV": 0.67}, "shares_at_the_fermi_level_percent": {"Fe 3d": 69, "Hf 5d": 13, "P 3p": 8, "the rest": 9}, "states_at_the_fermi_level_per_eV_per_atom_of_its_element": {"Hf 5d": 0.38, "Fe 3d": 0.97, "P 3p": 0.12}}, "structure": {"cell": {"a": 3.748, "c": 5.943}, "sites": [["Hf", "1a", 0, 0, 0], ["Fe", "2d", "1/3", "2/3", 0.3519], ["P", "2d", "1/3", "2/3", 0.7348]], "relaxed_in": "r²SCAN", "starting_structure": "a calculated one from the Alexandria database"}, "ground_state": {"method": "r²SCAN", "program": "our DFT code", "energy_above_hull_meV_per_atom": 58, "magnetic_order": "antiferromagnetic"}, "notes_on_the_results": {"notes": ["Part of Hf 5d lies far down, among the s bands, which pull its lower mark down to −9.2 eV, so that isn't given as a value.", "Within 1.5 eV of the Fermi level the density of states, per eV and atom and averaged over about 0.1 eV, is highest (0.97) at −0.60 eV. Within 1.5 eV of the Fermi level it is lowest (0.35) at −0.35 eV.", "The remaining notes are on the crystal's structure and ground state.", "In its magnetic order, a distortion strains the crystal by up to 0.5%, which is averaged out in the structure that is given."]}, "run_times": {"this_property": ["Our DFT code, r²SCAN single point with density of states (10 atoms, 600 k-points, 3,888-point k-mesh for the density of states, spin-polarised): 86 s on 16 vCPUs (AMD EPYC)."]}}